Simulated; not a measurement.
{"material": "amorphous Ta₆₉Ti₃₁ oxide", "family": "optical oxide films and glasses", "design": {"base": "Ta", "second": "Ti", "second_percent": 31, "third": null, "third_percent": 0, "fourth": null, "fourth_percent": 0}, "nominal_atomic_percent": {"O": 70.1, "Ta": 20.63, "Ti": 9.27}, "method": "The learned potential PET-MAD-S 1.6 cooled 6 melts of about 97 atoms (starting temperature 3800 to 4400 K) at 84 to 96 K/ps, with its pressure corrected to DFT's, to 45% of their starting temperature, and then to 300 K in a few ps. r²SCAN+rVV10 then relaxed each glass's atoms and volume at 0 K. Springs kept the hot anions from pairing. So fast a quench leaves more disorder than a real glass has, and the composition may really crystallise or unmix. VASP then calculated the cells in r²SCAN+rVV10 at one k-point, without spin. A cell counts as relaxed if no force is over 0.15 eV/Å. A learned potential proposes how the ions follow a strain or a field, and directions in which it slides are pinned. That can leave one cell's modulus a fifth too high. The moduli are Voigt's averages, an upper bound. Neighbours are counted within 1.32 times the cation's usual distance to its three nearest anions, and their means are over the cations. The mean bond length averages each kind of bond's median. The formation energy is from the elements' crystals and molecules, whose runs had their own cutoff and k-meshes, with no correction. The electrons' responses are plain r²SCAN's. The spectrum is of independent electrons on a finer mesh, with the empty bands raised by HSE06's shift. Tauc's line is fitted where α is 30,000 to 200,000 per cm, and no gap is given where it ends well below the cells' lowest transitions. The index is at 633 nm, from ε∞ in a finite field, with that spectrum's dispersion.", "check_against_measurements": {"summary": "Against measurements on dense films and bulk glasses of oxides and oxynitrides, this method's mean error, and its root-mean-square error in a change, were: density 1% low and 5% (45 cases); Young's modulus 18% low and 21% (29 cases); index 1% high and 3% (34 cases); dielectric constant κ 3% low and 37% (76 cases); Tauc gap 13% low and 23% (31 cases, and 1 with no value). Over amorphous materials of all sorts, they were 1% high and 2% for 50 bond lengths, and 1% high and 13% for 53 coordination numbers. No formation energy or thermal conductivity was compared.", "properties": {"density": {"bar": "met", "least_change_taken_as_resolved": "12%"}, "Young's modulus": {"bar": "missed, with an error in a change of 21% (23% among films), against a bar of 11% and 64% for predicting no change", "least_change_taken_as_resolved": "26%"}, "refractive index": {"bar": "missed, with an error in a change of 4.1% among films, against a bar of 3.5% and 19% for predicting no change", "least_change_taken_as_resolved": "7%"}, "dielectric constant κ": {"bar": "missed, with an error in a change of 37% (45% among films), against a bar of 15% and 90% for predicting no change", "least_change_taken_as_resolved": "57%"}, "Tauc gap": {"bar": "missed, with an error in a change of 23%, against a bar of 9% and 39% for predicting no change", "least_change_taken_as_resolved": "26%"}, "mean bond length": {"bar": "missed, with an error in a change of 2.7% among films, against a bar of 2% and 22% for predicting no change", "least_change_taken_as_resolved": "4%"}, "mean coordination number": {"bar": "missed, with an error in a change of 13% (15% among films), against a bar of 10% and 69% for predicting no change", "least_change_taken_as_resolved": "17%"}}}, "density_g_per_cm3": {"mean": 6.767, "standard_error": 0.066, "cells": 6}, "youngs_modulus_gpa": {"mean": 96.582, "standard_error": 8.954, "cells": 5}, "refractive_index": {"mean": 2.22, "standard_error": 0.015, "cells": 4}, "static_dielectric_constant": {"mean": 24.052, "standard_error": 0.416, "cells": 4}, "tauc_gap_ev": {"mean": 4.256, "standard_error": 0.038, "cells": 4}, "mean_coordination": {"mean": 5.718, "standard_error": 0.07, "cells": 6}, "mean_bond_length_angstrom": {"mean": 1.956, "standard_error": 0.005, "cells": 6}, "formation_energy_ev_per_atom": {"mean": -3.104, "standard_error": 0.004, "cells": 6}, "reuss_lower_bound_on_youngs_modulus_gpa": 78.141, "neighbours": {"O": {"Ta": {"number": 1.74, "median_distance_angstrom": 1.971}, "Ti": {"number": 0.699, "median_distance_angstrom": 1.917}}, "Ta": {"O": {"number": 5.917, "median_distance_angstrom": 1.971}}, "Ti": {"O": {"number": 5.278, "median_distance_angstrom": 1.917}}}, "spectrum": {"note": "Near and below the gap it includes the defect states that so fast a quench leaves.", "photon_energy_ev": [3.3, 3.8, 4.3, 4.8, 5.3, 5.8, 6.3, 6.8, 7.3], "epsilon_2": [0.0, 0.0, 0.035, 0.864, 2.862, 4.897, 5.782, 6.119, 5.775]}, "notes_on_the_results": {"remarks": ["Cell 2 gave no elastic constants. They came out unstable, which this method's noise can cause.", "HSE06's highest filled and lowest empty levels at Γ, which may be a defect's, lie 4.29, 4.32, 4.29, 4.23 eV apart in the cells. It puts the six levels on each side of the gap 1.17 eV further apart, on average, than r²SCAN does.", "Tauc's line is fitted to the cells' mean r²SCAN spectrum of independent electrons, raised by that much, where α is 30,000 to 200,000 cm⁻¹. α first reaches 10,000 cm⁻¹ at 4.45 eV and 100,000 cm⁻¹ at 4.90 eV.", "The cells' own indices are 2.198, 2.194, 2.256, 2.232, and those cells' mean density is 6.825 g/cm³."]}, "run_times": ["melt and quench on the learned potential PET-MAD-S 1.6, 3 runs (97 atoms): 3,401 to 7,222 s each on 4 vCPUs (AMD EPYC, Intel Xeon).", "r²SCAN+rVV10 relaxation in VASP, 6 runs (97 atoms): 740 to 2,832 s each on 16 vCPUs (AMD EPYC, Intel Xeon).", "r²SCAN response to a field in VASP, 4 runs (97 atoms): 2,184 to 2,732 s each on 16 vCPUs (AMD EPYC).", "r²SCAN response to a field in VASP (again, by damped steps, as the Born charges had missed their sum rule) (97 atoms): 1,974 s on 16 vCPUs (Intel Xeon).", "r²SCAN+rVV10 force constants in VASP, 4 runs (97 atoms): 536 to 880 s each on 16 vCPUs (AMD EPYC, Intel Xeon).", "r²SCAN+rVV10 elastic constants in VASP, 5 runs (97 atoms): 942 to 1,656 s each on 16 vCPUs (AMD EPYC, Intel Xeon).", "HSE06 levels in VASP, 4 runs (97 atoms): 208 to 410 s each on 16 vCPUs (AMD EPYC, Intel Xeon).", "r²SCAN optical spectrum in VASP, 4 runs (97 atoms): 581 to 1,254 s each on 16 vCPUs (AMD EPYC).", "melt and quench on the learned potential PET-MAD-S 1.6 (with VASP's single points, to correct its pressure), 3 runs (97 atoms): 4,933 to 11,168 s each on 4 vCPUs (AMD EPYC).", "r²SCAN+rVV10 elastic constants in VASP, with no result: 1,312 s on 16 vCPUs (AMD EPYC)."]}